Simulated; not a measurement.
{"series": "infrared bands: on several surfaces: SiMe₃(NMe₂) binds at X–H and loses Me as CH₄", "what_changes": "the surface", "about": "These values are gathered from the members' own records, and the series may have further members that aren't given here. A pair of members is compared in the methods that have both. The methods disagree on it if two put it in opposite orders, each by more than any stated margin, and it's otherwise too close to tell if one is within that margin. Signs are counted likewise. A percentage is null where the mean size is within the margin. Agreement between methods doesn't show that they're right.", "quantities": [{"quantity": "the harmonic wavenumber of the mean C–H stretch of CH₃ on N, after the step, in cm⁻¹", "methods_and_checks": ["Plane-wave PAW DFT on slabs in VASP 6.6.1, with each method's force constants at its own minimum, for the atoms around the named group alone. In the quantity's name, M stands for an added group's central atom, A for one of the face's own atoms other than C, N, O or a chalcogen, and Hal for a halogen. A mean is over r²SCAN+rVV10's modes of that motion, by our code's assignment, whatever their phase or intensity, so neither it nor a highest mode need be where a member's band peaks. The other methods' modes are matched to those. Anharmonicity, which these values lack, lowers a stretch of H by about 4%, or more if it's hydrogen-bonded. Against 27 measured bands of groups on oxides and nitrides, mostly as powders or films, r²SCAN+rVV10's wavenumbers (with anharmonicity for stretches of H, and otherwise harmonic) are a median 1.5% off, or 27 cm⁻¹, with 11 too high. 25 are within 6%, and the worst is 9% off. Of 24 differences of 20 cm⁻¹ or more between like bands, 19 have the right sign, and their median error is 60%. 2 more measured bands couldn't be matched with a calculated one. 1 hadn't finished, and couldn't turn the verdict. That missed our marks, which were a median of 2.5%, nine in ten within 6%, four signs in five, and differences to 50%."], "members": [{"member": "amorphous SiO₂ with 4.1 OH per nm²", "note": "Its own record lists a doubt.", "r²SCAN+rVV10": 3050.0, "rev-vdW-DF2": 2967.0, "PBEsol": 2989.0}, {"member": "β-Si₃N₄(0001) with 6.0 NH₂ and 6.0 NH per nm²", "r²SCAN+rVV10": 3007.0, "rev-vdW-DF2": 2922.0, "PBEsol": 2919.0}], "agreement": {"margin": 10.0, "all methods": {"on_each_member's_sign": {"agree": 2, "disagree": 0}, "on_each_pair's_order": {"agree": 1, "disagree": 0}}, "rev-vdW-DF2 against r²SCAN+rVV10": {"on_each_member's_sign": {"agree": 2, "disagree": 0}, "on_each_pair's_order": {"agree": 1, "disagree": 0}, "mean_difference": -84.0, "mean_absolute_difference_as_percent_of_the_mean_size": 2.8, "mean_absolute_difference_in_changes_between_members_as_percent_of_their_mean_size": 4.7}, "PBEsol against r²SCAN+rVV10": {"on_each_member's_sign": {"agree": 2, "disagree": 0}, "on_each_pair's_order": {"agree": 1, "disagree": 0}, "mean_difference": -74.5, "mean_absolute_difference_as_percent_of_the_mean_size": 2.5, "mean_absolute_difference_in_changes_between_members_as_percent_of_their_mean_size": 62.8}}}, {"quantity": "the harmonic wavenumber of the mean C–H stretch of CH₃ on M, after the step, in cm⁻¹", "methods_and_checks": ["Plane-wave PAW DFT on slabs in VASP 6.6.1, with each method's force constants at its own minimum, for the atoms around the named group alone. In the quantity's name, M stands for an added group's central atom, A for one of the face's own atoms other than C, N, O or a chalcogen, and Hal for a halogen. A mean is over r²SCAN+rVV10's modes of that motion, by our code's assignment, whatever their phase or intensity, so neither it nor a highest mode need be where a member's band peaks. The other methods' modes are matched to those. Anharmonicity, which these values lack, lowers a stretch of H by about 4%, or more if it's hydrogen-bonded. Against 27 measured bands of groups on oxides and nitrides, mostly as powders or films, r²SCAN+rVV10's wavenumbers (with anharmonicity for stretches of H, and otherwise harmonic) are a median 1.5% off, or 27 cm⁻¹, with 11 too high. 25 are within 6%, and the worst is 9% off. Of 24 differences of 20 cm⁻¹ or more between like bands, 19 have the right sign, and their median error is 60%. 2 more measured bands couldn't be matched with a calculated one. 1 hadn't finished, and couldn't turn the verdict. That missed our marks, which were a median of 2.5%, nine in ten within 6%, four signs in five, and differences to 50%."], "members": [{"member": "amorphous SiO₂ with 4.1 OH per nm²", "note": "Here it's the mean C–H stretch of CH₃ on Si. Its own record lists a doubt.", "r²SCAN+rVV10": 3079.0, "rev-vdW-DF2": 2994.0, "PBEsol": 3014.0}, {"member": "β-Si₃N₄(0001) with 6.0 NH₂ and 6.0 NH per nm²", "note": "Here it's the mean C–H stretch of CH₃ on Si.", "r²SCAN+rVV10": 3059.0, "rev-vdW-DF2": 2977.0, "PBEsol": 2996.0}], "agreement": {"margin": 10.0, "all methods": {"on_each_member's_sign": {"agree": 2, "disagree": 0}, "on_each_pair's_order": {"agree": 1, "disagree": 0}}, "rev-vdW-DF2 against r²SCAN+rVV10": {"on_each_member's_sign": {"agree": 2, "disagree": 0}, "on_each_pair's_order": {"agree": 1, "disagree": 0}, "mean_difference": -83.5, "mean_absolute_difference_as_percent_of_the_mean_size": 2.7, "mean_absolute_difference_in_changes_between_members_as_percent_of_their_mean_size": 15.0}, "PBEsol against r²SCAN+rVV10": {"on_each_member's_sign": {"agree": 2, "disagree": 0}, "on_each_pair's_order": {"agree": 1, "disagree": 0}, "mean_difference": -64.0, "mean_absolute_difference_as_percent_of_the_mean_size": 2.1, "mean_absolute_difference_in_changes_between_members_as_percent_of_their_mean_size": 10.0}}}, {"quantity": "the harmonic wavenumber of the mean umbrella of CH₃ on N, after the step, in cm⁻¹", "methods_and_checks": ["Plane-wave PAW DFT on slabs in VASP 6.6.1, with each method's force constants at its own minimum, for the atoms around the named group alone. In the quantity's name, M stands for an added group's central atom, A for one of the face's own atoms other than C, N, O or a chalcogen, and Hal for a halogen. A mean is over r²SCAN+rVV10's modes of that motion, by our code's assignment, whatever their phase or intensity, so neither it nor a highest mode need be where a member's band peaks. The other methods' modes are matched to those. Anharmonicity, which these values lack, lowers a stretch of H by about 4%, or more if it's hydrogen-bonded. Against 27 measured bands of groups on oxides and nitrides, mostly as powders or films, r²SCAN+rVV10's wavenumbers (with anharmonicity for stretches of H, and otherwise harmonic) are a median 1.5% off, or 27 cm⁻¹, with 11 too high. 25 are within 6%, and the worst is 9% off. Of 24 differences of 20 cm⁻¹ or more between like bands, 19 have the right sign, and their median error is 60%. 2 more measured bands couldn't be matched with a calculated one. 1 hadn't finished, and couldn't turn the verdict. That missed our marks, which were a median of 2.5%, nine in ten within 6%, four signs in five, and differences to 50%."], "members": [{"member": "amorphous SiO₂ with 4.1 OH per nm²", "note": "Its own record lists a doubt.", "r²SCAN+rVV10": 1443.0, "rev-vdW-DF2": 1403.0, "PBEsol": 1373.0}, {"member": "β-Si₃N₄(0001) with 6.0 NH₂ and 6.0 NH per nm²", "r²SCAN+rVV10": 1439.0, "rev-vdW-DF2": 1401.0, "PBEsol": 1377.0}], "agreement": {"margin": 10.0, "all methods": {"on_each_member's_sign": {"agree": 2, "disagree": 0}, "on_each_pair's_order": {"agree": 0, "disagree": 0, "too_close_to_tell": 1}}, "rev-vdW-DF2 against r²SCAN+rVV10": {"on_each_member's_sign": {"agree": 2, "disagree": 0}, "on_each_pair's_order": {"agree": 0, "disagree": 0, "too_close_to_tell": 1}, "mean_difference": -39.0, "mean_absolute_difference_as_percent_of_the_mean_size": 2.7, "mean_absolute_difference_in_changes_between_members_as_percent_of_their_mean_size": null}, "PBEsol against r²SCAN+rVV10": {"on_each_member's_sign": {"agree": 2, "disagree": 0}, "on_each_pair's_order": {"agree": 0, "disagree": 0, "too_close_to_tell": 1}, "mean_difference": -66.0, "mean_absolute_difference_as_percent_of_the_mean_size": 4.6, "mean_absolute_difference_in_changes_between_members_as_percent_of_their_mean_size": null}}}, {"quantity": "the harmonic wavenumber of the mean umbrella of CH₃ on M, after the step, in cm⁻¹", "methods_and_checks": ["Plane-wave PAW DFT on slabs in VASP 6.6.1, with each method's force constants at its own minimum, for the atoms around the named group alone. In the quantity's name, M stands for an added group's central atom, A for one of the face's own atoms other than C, N, O or a chalcogen, and Hal for a halogen. A mean is over r²SCAN+rVV10's modes of that motion, by our code's assignment, whatever their phase or intensity, so neither it nor a highest mode need be where a member's band peaks. The other methods' modes are matched to those. Anharmonicity, which these values lack, lowers a stretch of H by about 4%, or more if it's hydrogen-bonded. Against 27 measured bands of groups on oxides and nitrides, mostly as powders or films, r²SCAN+rVV10's wavenumbers (with anharmonicity for stretches of H, and otherwise harmonic) are a median 1.5% off, or 27 cm⁻¹, with 11 too high. 25 are within 6%, and the worst is 9% off. Of 24 differences of 20 cm⁻¹ or more between like bands, 19 have the right sign, and their median error is 60%. 2 more measured bands couldn't be matched with a calculated one. 1 hadn't finished, and couldn't turn the verdict. That missed our marks, which were a median of 2.5%, nine in ten within 6%, four signs in five, and differences to 50%."], "members": [{"member": "amorphous SiO₂ with 4.1 OH per nm²", "note": "Here it's the mean umbrella of CH₃ on Si. Its own record lists a doubt.", "r²SCAN+rVV10": 1283.0, "rev-vdW-DF2": 1255.0, "PBEsol": 1244.0}, {"member": "β-Si₃N₄(0001) with 6.0 NH₂ and 6.0 NH per nm²", "note": "Here it's the mean umbrella of CH₃ on Si.", "r²SCAN+rVV10": 1261.0, "rev-vdW-DF2": 1232.0, "PBEsol": 1208.0}], "agreement": {"margin": 10.0, "all methods": {"on_each_member's_sign": {"agree": 2, "disagree": 0}, "on_each_pair's_order": {"agree": 1, "disagree": 0}}, "rev-vdW-DF2 against r²SCAN+rVV10": {"on_each_member's_sign": {"agree": 2, "disagree": 0}, "on_each_pair's_order": {"agree": 1, "disagree": 0}, "mean_difference": -28.5, "mean_absolute_difference_as_percent_of_the_mean_size": 2.2, "mean_absolute_difference_in_changes_between_members_as_percent_of_their_mean_size": 4.5}, "PBEsol against r²SCAN+rVV10": {"on_each_member's_sign": {"agree": 2, "disagree": 0}, "on_each_pair's_order": {"agree": 1, "disagree": 0}, "mean_difference": -46.0, "mean_absolute_difference_as_percent_of_the_mean_size": 3.6, "mean_absolute_difference_in_changes_between_members_as_percent_of_their_mean_size": 63.6}}}]}